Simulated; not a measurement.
{"formula": "CsNaSnF6", "space_group": "Pbcn", "property": "effective masses", "method": {"name": "r²SCAN without spin–orbit coupling or phonons, as the bare bands' conductivity masses, averaged over each edge's carriers at 300 K", "program": "The DFT code and BoltzTraP2 26.3.1", "known_error": "We have no test on bands as narrow as its holes', whose masses depend strongly on the functional, and whose real carriers often hop as small polarons, while in our tests the electrons' masses of 12 semiconductors were 8% off HSE06's."}, "notes": ["A carrier's mass is the harmonic mean over directions.", "The distance to the next band is the least at one k-point, among the states within 0.1 eV of the edge.", "A density-of-states mass gives the effective density of states at 300 K, and can lie under the conductivity mass where a band isn't parabolic.", "Values are capped at 50 mₑ. A heavier mass is only rough, and the interpolation's noise can make it far too light.", "The remaining notes are on the crystal's structure and ground state.", "The gap of a halide in r²SCAN is typically 25 to 35% too narrow, by our tests."], "caution": "Some of these results are doubtful; see the notes after them.", "values": {"electron_mass_mₑ": 0.68, "electron_masses_by_direction_mₑ": {"along b": 0.67, "along a": 0.68, "along c": 0.7}, "electron_density_of_states_mass_mₑ": 0.67, "effective_density_of_conduction_states_at_300_K_per_cm3": 1.4e+19, "conduction_bottom_at": "Γ", "distance_to_the_next_conduction_band_eV": 0.47, "hole_mass_mₑ": "over 50", "hole_masses_by_direction_mₑ": {"along c": 38, "along a": "over 50", "along b": "over 50"}, "hole_density_of_states_mass_mₑ": 17, "effective_density_of_valence_states_at_300_K_per_cm3": 1.7e+21, "valence_top_at": "Γ", "distance_to_the_next_valence_band_eV": 0.0}, "structure": {"cell": {"a": 8.306, "b": 13.383, "c": 11.128}, "sites": [["Cs", "4c", 0, 0.0679, 0.25], ["Cs", "4c", 0, 0.6136, 0.25], ["Na", "8d", 0.2482, 0.358, 0.0733], ["Sn", "8d", 0.2492, 0.3604, 0.4261], ["F", "8d", 0.0193, 0.3787, 0.4625], ["F", "8d", 0.0199, 0.1562, 0.8899], ["F", "8d", 0.2038, 0.0028, 0.9825], ["F", "8d", 0.2159, 0.2191, 0.3803], ["F", "8d", 0.2145, 0.414, 0.2625], ["F", "8d", 0.2205, 0.1888, 0.0931]], "relaxed_in": "r²SCAN", "starting_structure": "a measured one from the Crystallography Open Database"}, "ground_state": {"method": "r²SCAN", "program": "dft", "energy_above_hull_meV_per_atom": 0, "magnetic_order": "none"}, "notes_on_the_results": {"notes": ["Holes, whose edge lies at Γ: 38.0 mₑ along c, 52 along a and 75 along b, with a harmonic mean of 51. Their density-of-states mass, with all bands and valleys, is 16.6 mₑ. At the edge's own wavevector, the next band lies 0.05 eV lower. Among the states within 0.1 eV of the edge, that vertical distance falls to zero.", "A check of the slopes at some points suggests that the interpolation makes the holes about 10% too heavy."]}, "run_times": {"this_property": ["r²SCAN single point with band energies, 8 runs (72 atoms, 12 k-points): from 30 s (bands at 16 k-points) to 6.7 min (bands at 160 k-points) on 16 vCPUs (Intel Xeon), summing to 24 min.", "BoltzTraP2, band interpolation and Boltzmann transport (72 atoms, 42 bands, 319 irreducible k-points): 17 s on 4 vCPUs (AMD EPYC).", "Together these used 6.5 vCPU-hours."]}}